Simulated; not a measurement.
{"material": "amorphous Co₇₅Hf₁₉Ga₆", "nominal_atomic_percent": {"Co": 75.0, "Ga": 6.0, "Hf": 19.0}, "how_its_cells_were_made": "The learned potential PET-OMat-S 1.0 cooled 4 melts of about 100 atoms (starting temperature 1700 to 2200 K) at 13 to 18 K/ps, with its pressure corrected to DFT's, to 45% of their starting temperature, and then to 300 K in a few ps. VASP, in r²SCAN at one k-point, with collinear spin from a ferromagnetic start, then relaxed each glass's atoms and volume at 0 K. So fast a quench leaves more disorder than a real glass has, and the composition may really crystallise or unmix.", "cell": "Number 3 of 4. One cell's values scatter about the glass's.", "atoms_in_the_cell": {"Co": 74, "Ga": 6, "Hf": 19}, "structure": {"method": "A learned potential's quench, relaxed in r²SCAN by VASP.", "cubic_cell_side_angstrom": 10.87, "positions_angstrom": {"Co": [[10.66, 7.87, 0.61], [5.41, 1.05, 0.83], [3.22, 9.74, 8.59], [7.98, 7.9, 7.36], [7.32, 2.62, 1.24], [1.65, 1.76, 5.18], [9.03, 0.03, 3.53], [5.25, 4.16, 5.88], [7.17, 7.19, 1.86], [10.0, 2.42, 4.95], [5.21, 7.64, 3.14], [2.31, 7.61, 0.86], [2.55, 9.96, 6.25], [8.71, 9.55, 1.26], [9.81, 5.69, 10.7], [8.17, 2.22, 3.4], [6.6, 0.23, 4.75], [4.15, 8.22, 6.86], [1.92, 0.37, 10.15], [6.3, 8.69, 5.91], [8.49, 7.66, 10.72], [5.05, 6.4, 1.07], [5.92, 6.62, 7.58], [9.67, 8.64, 3.21], [10.53, 4.81, 8.63], [3.16, 6.06, 2.65], [1.13, 6.41, 10.0], [7.86, 9.47, 9.35], [5.27, 6.67, 5.24], [1.43, 8.88, 9.97], [8.87, 4.48, 4.48], [0.94, 7.73, 2.81], [4.82, 10.54, 6.87], [4.37, 2.95, 7.97], [7.13, 0.41, 2.24], [8.48, 0.95, 5.95], [0.58, 1.81, 0.6], [7.08, 9.21, 3.29], [3.51, 5.32, 4.76], [4.71, 4.87, 9.64], [7.31, 5.28, 6.16], [6.3, 1.83, 7.14], [10.5, 8.01, 5.95], [8.29, 5.78, 8.55], [4.94, 10.56, 2.82], [0.84, 9.83, 7.88], [1.98, 7.71, 7.63], [9.38, 1.1, 1.44], [0.55, 3.35, 6.75], [7.59, 0.52, 10.76], [3.28, 8.83, 2.43], [10.57, 6.44, 4.19], [0.39, 2.39, 9.1], [5.69, 8.96, 8.47], [6.64, 2.59, 9.78], [5.68, 2.17, 3.09], [7.05, 2.85, 5.21], [2.84, 3.59, 6.15], [6.48, 7.18, 9.77], [3.48, 9.82, 0.26], [0.64, 4.07, 10.77], [7.1, 10.41, 7.24], [9.4, 9.96, 7.48], [8.46, 9.48, 5.4], [9.26, 6.4, 2.15], [1.37, 5.79, 6.46], [3.73, 5.88, 7.06], [4.54, 9.37, 4.72], [10.54, 1.2, 7.23], [1.94, 3.59, 1.84], [8.18, 1.06, 8.56], [3.61, 3.41, 3.49], [2.81, 2.57, 10.33], [0.79, 5.77, 1.61]], "Ga": [[2.51, 10.51, 3.96], [9.81, 5.71, 6.46], [6.37, 4.3, 8.16], [2.87, 5.26, 0.32], [0.42, 1.68, 3.06], [9.13, 2.78, 10.29]], "Hf": [[9.7, 3.85, 2.02], [10.28, 7.62, 8.64], [2.4, 7.69, 4.88], [6.0, 9.24, 0.64], [1.06, 4.37, 4.22], [2.32, 1.28, 7.69], [3.83, 7.34, 9.56], [8.07, 7.08, 4.59], [6.4, 4.79, 3.33], [8.79, 3.26, 7.31], [4.83, 3.53, 0.94], [4.32, 1.51, 5.18], [4.97, 0.67, 9.31], [0.64, 10.05, 1.71], [10.17, 10.76, 9.91], [0.09, 10.46, 5.24], [7.3, 5.06, 0.13], [2.24, 4.43, 8.6], [3.05, 1.21, 1.8]]}}, "density": {"method": "The volume that VASP's r²SCAN gave after the learned potential's quench.", "known_error": "Against 31 measured amorphous metals it was 3% high on average, and its root-mean-square error in a change was 9%.", "g_per_cm3": 10.6}}